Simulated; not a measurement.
{"formula": "LaNI", "space_group": "C2/m", "property": "band gap", "method": {"name": "HSE06, without phonons or spin–orbit coupling, but for the values that name the coupling", "program": "dft", "known_error": "In our tests on 150 semiconductors to which it gave 1 to 4 eV, HSE06 missed the measured gap by 0.3 eV on average, and was up to about 1 eV too narrow in ionic ones."}, "notes": ["HSE06's band edges were sought on its k-mesh, at points where the ground state's bands lie at or near their edges, and where its own levels pointed to a narrower gap. So a place that symmetry doesn't fix is usually taken from those bands, and is only rough.", "The change that spin–orbit coupling makes to the gap is from HSE06 made self-consistent with it.", "Coordinates of k are in the reciprocal axes of the conventional cell."], "structure": {"cell": {"a": 7.643, "b": 3.951, "c": 10.77, "beta": 102.38}, "sites": [["La", "4i", 0.0991, 0, 0.374], ["N", "4i", 0.4077, 0, 0.4743], ["I", "4i", 0.2919, 0, 0.8376]], "relaxed_in": "r²SCAN+rVV10", "starting_structure": "a calculated one from the Alexandria database"}, "values": {"band_gap_eV": 1.26, "gap_type": "indirect", "valence_top_at": "near k = (0.57, 0.38, −0.13)", "conduction_bottom_at": "zone-boundary point k = (1, 0, 0)", "least_direct_gap_eV": 1.37, "least_direct_gap_at": "zone-boundary point k = (1, 0, 0)", "band_gap_with_spin_orbit_eV": 1.26, "least_direct_gap_with_spin_orbit_eV": 1.36}, "ground_state": {"method": "r²SCAN+rVV10", "program": "dft", "energy_above_hull_meV_per_atom": 36, "band_gap_eV": 0.81, "band_gap_with_spin_orbit_eV": 0.81, "magnetic_order": "none"}, "run_times": {"this_property": ["HSE06 single point with band energies, 2 runs (6 atoms): 9 s (30 k-points, bands at 2 k-points) and 25 s (98 k-points, bands at 5 k-points) on 16 vCPUs (Intel Xeon).", "HSE06+SOC single point with band energies (6 atoms, 30 k-points, bands at 2 k-points): 28 s on 16 vCPUs (AMD EPYC).", "Together these used 17 vCPU-minutes."]}}